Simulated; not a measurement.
{"formula": "Sc2MgZr5", "space_group": "Amm2", "property": "plasma frequency and Fermi velocity", "method": {"name": "r²SCAN", "program": "The DFT code and BoltzTraP2 26.3.1", "known_error": "In our tests on 28 metals, its plasma frequencies missed the measured ones by 13% in the median and were mostly too high, most of all in the magnets Fe and FeSn, at 1.7 and 2.6 times the measured."}, "notes": ["BoltzTraP2 interpolated the bands from 1233 irreducible k-points. The sums over the Fermi surface are at 300 K, without spin–orbit coupling. The plasma frequency is Drude's, unscreened. All electrons are taken to have one mean free path λ, which isn't calculated. Correlations that make electrons heavier are left out.", "These are the figures of the magnetic order that is given, and can change much with that order."], "caution": "The crystal's structure or ground state is in some doubt; see the notes after the results.", "structure": {"cell": {"a": 5.137, "b": 6.471, "c": 11.29}, "sites": [["Sc", "2a", 0, 0, 0], ["Sc", "2b", 0.5, 0, 0.3347], ["Mg", "2a", 0, 0, 0.4995], ["Zr", "2b", 0.5, 0, 0.8339], ["Zr", "4d", 0, 0.2434, 0.7529], ["Zr", "4e", 0.5, 0.2495, 0.0869]], "relaxed_in": "r²SCAN", "starting_structure": "a calculated one from the Open Quantum Materials Database"}, "values": {"plasma_frequency_eV": 2.14, "rms_fermi_velocity_1e5_m_per_s": 1.81, "resistivity_times_mean_free_path_1e-16_ohm_m2": 21.4, "lowest_plasma_frequency_eV": 1.97, "highest_plasma_frequency_eV": 2.39, "resistivity_times_mean_free_path_along_best_axis_1e-16_ohm_m2": 17.1, "resistivity_times_mean_free_path_along_worst_axis_1e-16_ohm_m2": 26.0, "spin_polarisation_of_current_percent": 4}, "ground_state": {"method": "r²SCAN", "program": "dft", "energy_above_hull_meV_per_atom": 83, "magnetic_order": "ferromagnetic", "kind_of_order_is_decided_in_this_method": false}, "notes_on_the_results": {"notes": ["The plasma frequency is 2.39 eV along a, 2.03 along b and 1.97 along c, with a root mean square of 2.14.", "The resistivity times λ is 17.1 × 10⁻¹⁶ Ω m² along a, 23.3 along b and 26.0 along c, with a harmonic mean of 21.4.", "The mean plasma frequency is 1.54 eV for the majority spin and 1.48 eV for the minority spin, which add in squares. In these sums the two spins have 0.53 and 0.71 states per eV and atom, with root-mean-square velocities of 2.01 and 1.66 × 10⁵ m/s. With one relaxation time, the current's spin polarisation is 4%, in favour of the majority spin.", "The remaining notes are on the crystal's structure and ground state.", "The magnetic order is undecided, since the lowest states are too close to rank with confidence. DFT often gives a metal weak moments that the real one lacks, so this one's may not be real."]}, "run_times": {"this_property": ["r²SCAN single point with band energies, 8 runs (8 atoms, 512 k-points, spin-polarised): from 25 s (bands at 80 k-points) to 57 s (bands at 320 k-points) on 16 vCPUs (AMD EPYC), summing to 6.2 min.", "BoltzTraP2, band interpolation and Boltzmann transport, 4 runs (8 atoms): from 4 s (18 bands, 80 irreducible k-points) to 14 s (20 bands, 1,233 irreducible k-points) on 4 vCPUs (Intel Xeon), summing to 30 s.", "Together these used 1.7 vCPU-hours."]}}